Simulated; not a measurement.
{"formula": "Pd2Pt2Au3", "space_group": "C2/m", "property": "Mössbauer parameters", "of": {"nucleus": "197Au"}, "method": {"name": "r²SCAN", "program": "dft", "known_error": "Those of linear gold(I) were 11 to 38% too small, and those of square-planar gold(III) up to 1.9 mm/s off, most of all where the measured one is near zero."}, "notes": ["Spin–orbit coupling is left out, which can move the gradients at and beside Pt and Au. In our tests it moved some heavy elements' by next to nothing, and Bi's in Bi₂Se₃ by over half.", "Where the asymmetry is near 1, the signs and Vzz's axis say little."], "values": {"sites": {"Au1": {"isomer_shift_mm_per_s": null, "quadrupole_splitting_mm_per_s": -0.48, "Vzz_1e21_V_per_m2": -4.05, "asymmetry": 0.88, "Vzz_axis": "at 90° to its shortest bond (to Au)"}, "Au2": {"isomer_shift_mm_per_s": null, "quadrupole_splitting_mm_per_s": -0.12, "Vzz_1e21_V_per_m2": -1.07, "asymmetry": 0.69, "Vzz_axis": "at 23° to its shortest bond (to Pd)"}}}, "structure": {"cell": {"a": 12.452, "b": 2.819, "c": 6.928, "beta": 112.11}, "sites": [["Pd", "4i", 0.1426, 0, 0.4319], ["Pt", "4i", 0.4329, 0, 0.2922], ["Au", "2a", 0, 0, 0], ["Au", "4i", 0.2824, 0, 0.8499]], "relaxed_in": "r²SCAN", "starting_structure": "a calculated one from the Alexandria database"}, "ground_state": {"method": "r²SCAN", "program": "dft", "energy_above_hull_meV_per_atom": 69, "magnetic_order": "none"}, "notes_on_the_results": {"notes": ["The parameters are for atoms at rest. Velocities are for the γ ray of 77.3 keV. The splitting has the sign of eQVzz, for the ground level's tabulated quadrupole moment Q of +547 mb (Stone, IAEA, INDC(NDS)-0833, 2021). A site's number counts its element's sites in the structure's order.", "At Au1 the isomer shift comes out as −0.39 mm/s.", "At Au2 the isomer shift comes out as −0.30 mm/s.", "By Löwdin's projections in the DFT code, Au1's d orbitals hold 9.71 electrons, and dxy + dx²−y² − (dxz + dyz)/2 − dz² is +0.03, with z along the axis of Vzz; Au2's d orbitals hold 9.73 electrons, and dxy + dx²−y² − (dxz + dyz)/2 − dz² is +0.01, with z along the axis of Vzz. These counts move charge from anions to cations, so they compare only between sites with like neighbours, and to about 0.03 electron. A positive imbalance makes Vzz more positive, but uneven p orbitals, which aren't counted, often outweigh it.", "The isomer shift is against a source in Pt, from the density at the nucleus by a straight line that is fitted to the measured shifts of 12 sites. It misses those by nearly a fifth of their range, so the shift isn't given as a value."]}, "run_times": {"this_property": ["r²SCAN single point with electric field gradients (7 atoms, 3,600 k-points): 34 s on 16 vCPUs (Intel Xeon).", "r²SCAN single point with electric field gradients on a coarser k-mesh as a check (7 atoms, 1,728 k-points): 65 s on 4 vCPUs (Intel Xeon).", "r²SCAN single point (7 atoms, 875 k-points): 11 s on 16 vCPUs (AMD EPYC).", "Together these used 16 vCPU-minutes."]}}